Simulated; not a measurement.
{"material": "amorphous SiO₂/largely crystalline HfO₂ with an oxide layer of 75% Sr and 25% Ge", "family": "dipole layers between amorphous silica and largely crystalline hafnia", "design": {"dopant": "Ge", "codopant": "Sr", "share": 75}, "added_cations_1e14_per_cm2": {"Ge": 1.81, "Sr": 5.44}, "method": "Learned potentials made this structure. NEP89 quenched the two films, and PET-MAD relaxed them, and then, with every mass set to 25 u, melted the middle of the stack at 5000 K, held it at 3200 K for 4.5 ps, cooled it to 1400 K in 9 ps and then to 100 K, and relaxed it. r²SCAN at 500 eV (PAW, Γ point, dipole correction) then relaxed it for up to 12 steps, towards 0.12 eV/Å. Atoms tagged 0 stayed where the potentials put them, and those tagged 2 moved as one body. The undoped stacks' and crystalline oxides' values were calculated beforehand in the DFT code, with the same PAW files. A threshold shift is the vacuum step of a blank, which is the same stack with a layer of HfO₂, less this stack's.", "check_against_measurements": "This method missed its check: for six elements, differences between mean shifts were 0.32 V off, where 0.25 was allowed and predicting no change gives 0.44. That supports a large change's direction, and not its size. The other quantities are unchecked. No measured shift was compared for Ge. Measured with Sr alone, in other stacks: the most negative of five caps of unknown dose (Kirsch et al., Applied Physics Letters, 2008), whose shifts were 0.25 to 0.6 V in size (Sivasubramani et al., VLSI Symposium 2007).", "limits": "There is no silicon channel, gate metal or fixed charge, and the layer was put at the interface by hand. The potentials have no explicit long-range electrostatics. PET-MAD's energies favour large dipoles more than r²SCAN's do, so it probably exaggerates differences between layers. The slab's free faces can set its gap. The melt's height is fixed by an assumed volume for each oxide, which the added thickness mostly repeats.", "note": "This is one small glass. Its step scatters from glass to glass by 0.6 to 1.2 V, depending on the layer, so only the mean of many is a prediction. A state's shares are as the DFT code divides it among the atoms, and another division would give other shares.", "zero_of_the_shifts": "The blank only adds HfO₂ to HfO₂, which should shift nothing, yet its vacuum step lies 0.26 ± 0.05 V from that of the stack with no layer, for an unknown cause. So the zero of these shifts is unsure by about that much, and those from the blank were mostly more negative than the measured ones.", "threshold_shift_of_all_cells_V": {"mean": -0.923, "standard_error": 0.083, "cells": 128, "mean_from_the_stack_with_no_layer": -0.659}, "r2SCAN": {"vacuum_step_hafnia_less_silica_eV": -0.159, "slab_gap_eV": 2.894, "highest_filled_state_shares": {"O": 0.95, "Si": 0.02, "Hf": 0.0, "Sr": 0.02, "Ge": 0.0}, "lowest_empty_state_shares": {"O": 0.51, "Si": 0.49, "Hf": 0.0, "Sr": 0.0, "Ge": 0.0}, "threshold_shift_V": -1.13, "largest_force_left_eV_per_angstrom": 0.111, "dopants": {"Ge": {"effective_coordination_number": 4.4, "oxygen_bond_angstrom": 1.787, "share_of_its_oxygens_on_Si": 0.33, "share_of_its_oxygens_on_Hf": 0.67}, "Sr": {"effective_coordination_number": 5.41, "oxygen_bond_angstrom": 2.568, "share_of_its_oxygens_on_Si": 0.55, "share_of_its_oxygens_on_Hf": 0.52}}, "Si_O_Si_bridges": 41, "oxygens_on_one_Si": 13, "O_O_bonds": 0}, "structure_from_the_learned_potentials": {"cell_angstrom": [10.5, 10.5, 29.0], "elements": "O O O Si O Si Si Si Si O O O Si O O Si O O Si O Si O O Si O Si O Si O Si O O O O O Si O O Si O Si O O O O O O Si O O O O O O O Si O Si Si Si Si O Si O O O O O Si O O O O Hf O Hf Hf O O O O O O O O O Hf Hf O O O Hf O Hf O O O O Hf O Hf O O O Hf O Hf Hf O O O O Hf Hf Hf O Hf Hf O Hf O O O Hf Hf Hf O O O Hf O Hf O O O O O O O O Hf O O O O O O Sr O Sr Ge Sr Sr O O O Ge O O O Sr Sr", "tags": "101001111001011111000011000010001111110101010010000100011110101101010100221221221222211121211122222122112111212212211112111122121221112121111222111111111111111111", "positions_angstrom": [[3.218, 5.78, 9.705], [8.64, 5.703, 7.588], [2.547, 8.202, 10.581], [5.654, 4.928, 6.778], [6.681, 10.021, 8.887], [5.446, 0.622, 9.037], [1.242, 3.584, 12.023], [3.037, 5.497, 13.726], [1.879, 4.985, 9.276], [6.353, 4.644, 8.224], [8.553, 8.902, 7.47], [1.842, 2.16, 12.121], [1.719, 0.686, 8.569], [9.267, 9.974, 9.799], [6.013, 8.858, 11.906], [10.14, 0.559, 10.626], [5.788, 1.458, 10.389], [0.621, 7.404, 12.352], [2.967, 1.622, 6.0], [2.766, 3.223, 5.689], [8.082, 9.222, 8.967], [2.188, 3.916, 8.058], [4.979, 7.704, 9.654], [2.119, 7.906, 12.159], [8.873, 7.211, 5.441], [7.969, 4.474, 8.435], [9.904, 9.843, 5.429], [2.728, 4.519, 6.642], [6.419, 6.375, 11.536], [0.227, 0.651, 5.97], [0.451, 7.987, 6.81], [4.494, 1.259, 5.506], [9.772, 2.062, 10.132], [7.639, 7.932, 9.918], [8.492, 4.378, 9.982], [3.396, 7.389, 9.477], [1.244, 0.44, 10.048], [5.56, 9.575, 14.404], [8.563, 2.838, 6.047], [2.442, 9.166, 13.079], [8.208, 5.837, 6.017], [7.79, 2.468, 11.759], [2.876, 1.287, 7.594], [5.639, 3.868, 11.34], [8.455, 3.114, 7.661], [5.592, 3.574, 5.913], [3.148, 6.683, 12.642], [9.53, 8.482, 6.256], [0.432, 0.506, 7.585], [6.58, 5.996, 5.97], [1.726, 0.815, 5.308], [2.719, 5.919, 15.249], [4.114, 5.325, 6.904], [0.811, 6.047, 8.596], [7.326, 1.817, 5.632], [9.273, 0.328, 13.673], [5.495, 1.815, 13.017], [6.154, 2.352, 11.686], [6.696, 9.032, 13.425], [1.43, 6.865, 7.344], [8.998, 3.182, 11.009], [1.761, 5.754, 6.193], [6.195, 7.752, 10.72], [1.318, 4.246, 10.542], [8.563, 4.352, 5.361], [7.885, 10.085, 13.195], [5.712, 1.647, 7.745], [3.97, 0.024, 9.332], [5.797, 2.002, 6.174], [10.064, 0.439, 12.205], [2.737, 7.598, 7.975], [9.898, 2.016, 5.666], [8.17, 2.989, 21.879], [9.644, 9.988, 23.264], [3.841, 3.66, 16.649], [9.646, 2.988, 23.264], [1.807, 8.238, 22.16], [3.701, 2.374, 19.224], [0.44, 4.736, 23.631], [2.92, 6.488, 21.876], [8.942, 1.702, 14.49], [5.641, 6.49, 21.682], [8.499, 1.239, 23.692], [3.248, 4.738, 23.69], [8.168, 6.491, 21.88], [6.898, 4.738, 19.996], [5.444, 3.154, 19.557], [2.791, 8.699, 18.318], [0.439, 8.239, 23.634], [6.39, 1.269, 20.003], [5.64, 9.988, 21.683], [5.669, 10.0, 19.398], [1.637, 4.627, 20.082], [0.735, 6.348, 19.538], [0.393, 2.987, 21.676], [5.688, 1.238, 23.639], [2.922, 2.988, 21.875], [8.499, 8.24, 23.692], [4.394, 2.987, 23.266], [4.477, 8.173, 19.419], [7.057, 1.24, 22.168], [3.246, 1.239, 23.689], [2.082, 6.678, 18.022], [1.117, 9.775, 17.874], [7.058, 4.739, 22.166], [6.379, 9.823, 17.52], [5.732, 6.527, 19.233], [0.169, 9.853, 19.617], [0.391, 9.987, 21.677], [6.462, 3.135, 17.862], [0.391, 6.489, 21.677], [8.5, 4.741, 23.691], [3.578, 5.555, 17.129], [7.055, 8.24, 22.169], [1.809, 4.737, 22.16], [1.087, 1.175, 19.987], [0.481, 3.016, 19.324], [3.129, 1.96, 17.439], [7.292, 4.815, 13.662], [4.391, 9.988, 23.267], [1.645, 8.328, 20.059], [3.934, 10.443, 18.289], [9.998, 5.009, 18.767], [8.043, 6.669, 15.744], [1.808, 1.239, 22.16], [9.644, 6.489, 23.263], [9.776, 7.779, 19.486], [5.688, 4.738, 23.636], [8.145, 4.671, 16.307], [4.391, 6.487, 23.266], [5.643, 2.988, 21.682], [4.845, 9.829, 16.208], [7.591, 6.502, 18.182], [4.226, 1.143, 15.913], [3.246, 8.238, 23.688], [5.208, 6.594, 17.194], [0.439, 1.239, 23.631], [8.823, 9.983, 18.909], [8.694, 8.283, 16.813], [9.171, 2.593, 18.62], [8.111, 4.287, 18.269], [2.919, 9.989, 21.876], [8.168, 9.989, 21.879], [5.687, 8.238, 23.641], [10.028, 3.784, 12.168], [4.413, 5.027, 19.092], [3.287, 8.622, 16.383], [9.0, 6.555, 12.408], [10.058, 9.908, 14.713], [3.553, 0.467, 12.018], [8.331, 8.202, 18.576], [9.06, 0.396, 16.726], [5.893, 3.006, 15.214], [7.289, 7.648, 14.064], [4.547, 4.834, 13.698], [9.69, 6.372, 14.839], [5.954, 5.038, 12.597], [1.269, 2.637, 17.516], [6.981, 8.331, 19.875], [1.769, 4.526, 13.266], [9.932, 3.888, 14.821], [1.092, 8.17, 15.014]]}, "structure_after_r2SCAN": {"cell_angstrom": [10.5, 10.5, 29.0], "elements": "O O O Si O Si Si Si Si O O O Si O O Si O O Si O Si O O Si O Si O Si O Si O O O O O Si O O Si O Si O O O O O O Si O O O O O O O Si O Si Si Si Si O Si O O O O O Si O O O O Hf O Hf Hf O O O O O O O O O Hf Hf O O O Hf O Hf O O O O Hf O Hf O O O Hf O Hf Hf O O O O Hf Hf Hf O Hf Hf O Hf O O O Hf Hf Hf O O O Hf O Hf O O O O O O O O Hf O O O O O O Sr O Sr Ge Sr Sr O O O Ge O O O Sr Sr", "tags": "101001111001011111000011000010001111110101010010000100011110101101010100221221221222211121211122222122112111212212211112111122121221112121111222111111111111111111", "positions_angstrom": [[3.152, 5.788, 9.766], [8.64, 5.703, 7.588], [2.583, 8.265, 10.559], [5.654, 4.928, 6.778], [6.681, 10.021, 8.887], [5.401, 0.585, 9.002], [1.12, 3.488, 11.916], [2.802, 5.477, 13.577], [1.85, 4.969, 9.273], [6.353, 4.644, 8.224], [8.553, 8.902, 7.47], [1.794, 2.099, 12.026], [1.719, 0.686, 8.569], [9.279, 9.912, 9.792], [5.934, 8.891, 11.627], [10.124, 0.528, 10.594], [5.683, 1.433, 10.345], [0.472, 7.439, 12.102], [2.967, 1.622, 6.0], [2.766, 3.223, 5.689], [8.082, 9.222, 8.967], [2.188, 3.916, 8.058], [4.96, 7.674, 9.44], [1.978, 7.947, 12.079], [8.873, 7.211, 5.441], [7.969, 4.474, 8.435], [9.904, 9.843, 5.429], [2.728, 4.519, 6.642], [6.254, 6.333, 11.317], [0.227, 0.651, 5.97], [0.451, 7.987, 6.81], [4.494, 1.259, 5.506], [9.682, 1.998, 10.054], [7.635, 7.869, 9.813], [8.474, 4.371, 9.979], [3.371, 7.388, 9.462], [1.212, 0.408, 10.029], [5.423, 9.427, 14.094], [8.563, 2.838, 6.047], [2.224, 9.177, 13.054], [8.208, 5.837, 6.017], [7.671, 2.461, 11.677], [2.876, 1.287, 7.594], [5.53, 3.847, 11.242], [8.455, 3.114, 7.661], [5.592, 3.574, 5.913], [2.971, 6.713, 12.572], [9.53, 8.482, 6.256], [0.432, 0.506, 7.585], [6.58, 5.996, 5.97], [1.726, 0.815, 5.308], [2.37, 5.779, 15.078], [4.114, 5.325, 6.904], [0.811, 6.047, 8.596], [7.326, 1.817, 5.632], [9.103, 0.369, 13.552], [5.379, 1.81, 12.938], [6.044, 2.343, 11.615], [6.638, 9.03, 13.131], [1.43, 6.865, 7.344], [8.919, 3.103, 10.955], [1.761, 5.754, 6.193], [6.146, 7.73, 10.526], [1.187, 4.164, 10.442], [8.563, 4.352, 5.361], [7.694, 10.231, 12.972], [5.712, 1.647, 7.745], [3.923, -0.026, 9.259], [5.797, 2.002, 6.174], [10.019, 0.428, 12.163], [2.737, 7.598, 7.975], [9.898, 2.016, 5.666], [7.763, 2.723, 21.419], [9.237, 9.722, 22.803], [3.434, 3.367, 16.268], [9.238, 2.722, 22.803], [1.399, 7.972, 21.7], [3.324, 2.102, 18.751], [0.032, 4.47, 23.171], [2.512, 6.222, 21.416], [8.817, 1.768, 14.308], [5.233, 6.224, 21.222], [8.091, 0.973, 23.232], [2.84, 4.472, 23.23], [7.761, 6.225, 21.419], [6.52, 4.454, 19.568], [5.061, 2.869, 19.124], [2.467, 8.41, 17.903], [0.032, 7.973, 23.174], [6.023, 1.008, 19.562], [5.232, 9.722, 21.222], [5.282, 9.755, 18.964], [1.259, 4.362, 19.631], [0.358, 6.09, 19.101], [-0.014, 2.721, 21.215], [5.28, 0.972, 23.178], [2.514, 2.722, 21.415], [8.092, 7.974, 23.232], [3.986, 2.721, 22.806], [4.138, 7.905, 18.987], [6.65, 0.974, 21.707], [2.839, 0.973, 23.229], [1.72, 6.424, 17.641], [0.822, 9.493, 17.406], [6.651, 4.473, 21.705], [5.996, 9.734, 17.084], [5.402, 6.25, 18.841], [-0.17, 9.596, 19.122], [-0.017, 9.721, 21.216], [6.127, 2.855, 17.44], [-0.016, 6.223, 21.217], [8.093, 4.475, 23.231], [3.22, 5.228, 16.877], [6.648, 7.974, 21.709], [1.402, 4.471, 21.7], [0.752, 0.918, 19.492], [0.107, 2.765, 18.904], [2.678, 1.656, 17.0], [6.941, 5.001, 13.621], [3.983, 9.722, 22.806], [1.269, 8.071, 19.615], [3.554, 10.189, 17.867], [9.676, 4.736, 18.261], [7.756, 6.349, 15.246], [1.4, 0.973, 21.699], [9.237, 6.223, 22.803], [9.432, 7.524, 18.965], [5.281, 4.472, 23.176], [7.887, 4.391, 15.944], [3.984, 6.221, 22.806], [5.236, 2.722, 21.221], [4.451, 9.639, 15.78], [7.255, 6.209, 17.827], [3.701, 0.882, 15.424], [2.839, 7.972, 23.228], [4.887, 6.196, 16.818], [0.032, 0.973, 23.171], [8.473, 9.721, 18.478], [8.166, 8.043, 16.353], [8.795, 2.329, 18.237], [7.763, 4.051, 17.882], [2.511, 9.723, 21.416], [7.76, 9.723, 21.419], [5.28, 7.972, 23.181], [9.936, 3.663, 12.107], [4.04, 4.755, 18.777], [3.026, 8.313, 15.996], [8.96, 6.365, 12.101], [9.712, 9.891, 14.644], [3.504, 0.391, 12.043], [7.956, 7.942, 18.111], [8.216, 0.349, 16.442], [5.619, 3.022, 15.018], [7.318, 7.649, 13.612], [4.294, 4.799, 13.504], [9.51, 6.132, 14.562], [5.695, 5.101, 12.436], [0.865, 2.497, 17.036], [6.612, 8.094, 19.407], [1.595, 4.493, 13.088], [10.098, 3.7, 14.995], [0.69, 8.122, 14.884]]}, "run_times": ["melt and quench of 2 cells with the learned potential PET-MAD, 64 runs (162 atoms): 2,434 to 6,188 s each on 4 vCPUs (AMD EPYC, Intel Xeon).", "r²SCAN relaxation, 128 runs (162 atoms): 106 to 1,242 s each on 16 vCPUs (AMD EPYC, Intel Xeon).", "HSE06 single point, 4 runs (162 atoms): 413 to 866 s each on 16 vCPUs (AMD EPYC, Intel Xeon)."]}